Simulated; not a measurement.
{"formula": "Hf2TeS6", "space_group": "C2/m", "property": "point defect", "of": {"defect": "Ni on Hf's site"}, "method": {"name": "r²SCAN+rVV10 supercell at one k-point, searched from several starting structures in PBEsol, corrected for its size, and set against HSE06's band edges", "program": "VASP 6.6.1, with our DFT code for the band edges and the permittivity, and pydefect 0.10.1 for the correction", "known_error": "Twenty-nine levels of Ti to Cu, nearly all in tetrahedral semiconductors, were 0.2 eV from measured ones on average, but both in gaps of over 3.5 eV were 0.8 too high; formation energies were 0.5 eV off for Schottky and Frenkel pairs, nearly all in halides, and a like calculation of neutral oxygen vacancies was 0.8 eV off."}, "notes": ["Charges from +2 to −4 were calculated, in a supercell of 54 atoms whose images lie 11.0 Å apart. There, at one mean-value k-point, away from Γ, VASP relaxed 32 defect structures with PBEsol, and then, with r²SCAN+rVV10, the best at each charge that the defect held. A relaxation stops, often at its first step in the second functional, once it is predicted to gain under 4 meV more in the first or 8 meV in the second, and that gain is counted. One that runs out of steps may have up to 50 meV left. The size correction (after Kumagai and Oba) uses a static permittivity of 5 to 137 by axis.", "Where Ni has a partly filled d or f shell, its levels are less sure, since r²SCAN misplaces such a shell.", "The remaining notes are on the crystal's structure and ground state.", "The gap in r²SCAN+rVV10 is typically 20 to 30% too narrow, by our tests."], "caution": "Some of these results are doubtful; see the notes after them.", "values": {"host_band_gap_eV": 1.75, "stable_charges": [0, -1, -2], "transition_levels": [{"charges": "0/-1", "above_valence_band_eV": 0.52, "below_conduction_band_eV": 1.23}, {"charges": "-1/-2", "above_valence_band_eV": 0.77, "below_conduction_band_eV": 0.98}], "formation_energy_with_fermi_level_at_valence_band_top_eV": {"+1": 1.65, "0": 1.49, "-1": 2.01, "-2": 2.78}, "formation_energy_with_fermi_level_in_mid_gap_eV": 1.02, "growth_for_these_energies": {"favours_the_defect": "most", "chemical_potentials_from_elements_at_0_K_eV": {"Ni": -1.38, "Hf": -5.57}, "in_equilibrium_with": ["the phases into which the crystal would decompose, in its place", "elemental S", "solid HfS₃ from the Materials Project", "solid NiS₂ from the Materials Project"]}, "unpaired_electrons": {"0": 0, "-1": 1, "-2": 2}, "capture_of_a_carrier": {"charge_before": -1, "captures": "electron", "zero_phonon_line_eV": 0.98, "relaxation_energy_eV": 0.59, "mean_phonon_energy_meV": 29, "huang_rhys_factor": 19.9, "classical_barrier_to_nonradiative_capture_eV": 0.07, "emission_peak_if_radiative_eV": null, "emission_width_at_300_K_eV": null}}, "structure": {"cell": {"a": 16.123, "b": 3.676, "c": 7.354, "beta": 102.36}, "sites": [["Hf", "4i", 0.3307, 0, 0.6625], ["Te", "2a", 0, 0, 0], ["S", "4i", 0.1673, 0, 0.0951], ["S", "4i", 0.1698, 0, 0.5785], ["S", "4i", 0.4932, 0, 0.7389]], "relaxed_in": "r²SCAN+rVV10", "starting_structure": "a calculated one from the Alexandria database"}, "ground_state": {"method": "r²SCAN+rVV10", "program": "our DFT code", "energy_above_hull_meV_per_atom": 71, "magnetic_order": "none"}, "notes_on_the_results": {"notes": ["Aligned by the mean electrostatic potential, HSE06's valence-band top lies 0.18 eV below r²SCAN+rVV10's, and its conduction-band bottom 0.21 eV above r²SCAN+rVV10's, whose gap is 1.36 eV with the supercell's settings. These values leave out spin–orbit coupling, which hardly changes the ground state's gap. Unless it is said below, a deep level stays put while those edges move, so its depth changes by that edge's shift.", "No positive state was found to be stable in the gap (though the crossing (+1/0) lies only 0.16 eV inside the valence band).", "At a charge of −2, with two unpaired electrons and 78% of the atoms' spin on one Ni, it has 6 S at 2.42 to 2.53 Å, where Hf had 6 S at 2.55 Å. At a charge of −1, with one unpaired electron and 77% of the atoms' spin on one Ni, it has 6 S at 2.26 to 2.64 Å, where Hf had 6 S at 2.55 Å. At a charge of 0, it has 6 S at 2.27 to 2.35 Å, where Hf had 6 S at 2.55 Å.", "These energies put the crystal 71 meV per atom above its competing phases of other formulas, so it is taken as level with them, which narrows the chemical potentials' range or fixes them.", "At a charge of −1 the defect can capture an electron from the conduction-band bottom, which frees 0.98 eV. The atoms then move, by 3.5 amu^½ Å in mass-weighted distance, and give 0.59 eV to phonons, so the emission peaks at 0.40 eV. Of that relaxation, 0.19 eV is the correction for the cell's size, mostly for the ions' polarisation beyond it. The motion and its forces are only those within the cell. By the forces that set off that motion, the phonons' mean energy is 29 meV, and so the Huang–Rhys factor is 20. That makes the band 0.31 eV wide at half its height in the cold, and 0.43 eV at 300 K. The two states' parabolas cross 0.07 eV up, which is the classical barrier to capture without light. Any error in HSE06's gap passes into these energies. Stiff modes rule the phonons' mean energy, so the Huang–Rhys factor is a lower bound. This isn't the light of a transition within Ni's own d or f shells, which wasn't calculated. By these energies so much of what the capture frees goes to phonons that it would hardly give light, so its peak and width are only for information. In our tests in GaN, this method's emission peaks were 0.15 to 0.9 eV too low.", "With the Fermi level less than 0.36 eV below the conduction-band bottom its energy is below zero, so it would form until it had pushed the Fermi level back. No growth is in equilibrium with so unstable a crystal. Its own atoms' chemical potentials are on average 0.07 eV higher than those that are used, and one element's may be many times that, which would shift the formation energies, but not the levels.", "At a charge of +1, where it isn't stable, the last carriers may be the band's own, which only so small a cell holds near the defect. Only the nearest neighbours are listed, so longer bonds may be left out."]}, "run_times": {"this_property": ["Our DFT code, r²SCAN single point, 2 runs (9 atoms): 9 s (36 k-points) and 13 s (200 k-points) on 4 vCPUs (AMD EPYC).", "Our DFT code, r²SCAN single point with band energies, 3 runs (9 atoms, 36 k-points): from 11 s (bands at 25 k-points) to 22 s (bands at 110 k-points) on 4 vCPUs (AMD EPYC), summing to 48 s.", "Our DFT code, HSE06 single point with band energies (9 atoms, 80 k-points, bands at 4 k-points): 97 s on 16 vCPUs (AMD EPYC).", "Our DFT code, r²SCAN single point with band energies (9 atoms, 96 k-points, bands at 4 k-points): 18 s on 4 vCPUs (Intel Xeon).", "Our DFT code, r²SCAN DFPT Γ-point phonons, permittivity and Born charges with their ground state (9 atoms, 80 k-points, further k-points of its own for the field's response): 38 s on 16 vCPUs (AMD EPYC).", "Our DFT code, r²SCAN DFPT Γ-point phonons with their ground state (9 atoms, 288 k-points): 74 s on 16 vCPUs (Intel Xeon).", "pydefect, finite-size charge corrections, 37 runs: 2 to 6 s each on 4 vCPUs, summing to 2.1 min.", "Its runs, timed or not, include those on the perfect crystal, and any on an element, but not those behind its hull of competing phases."]}}